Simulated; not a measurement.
{"formula": "NaPt3O4", "space_group": "Pm-3n", "property": "Seebeck coefficient against doping and temperature", "of": {"carriers": "holes"}, "method": {"name": "Boltzmann equation at a constant relaxation time, on HSE06's bands with spin–orbit coupling, as our own script fitted them to its levels and r²SCAN's", "program": "The DFT code and BoltzTraP2 26.3.1", "known_error": "In our tests on five undoped semimetals at 300 K, it had the wrong sign in two, and missed the measured coefficients by 8 to 79 μV/K, while it gave another, Fe₂VAl, a false gap of about 1 eV. In later tests with the DFT code on ScAs and WSi₂, whose bands overlap by over 1 eV, it had the right signs, and missed their small coefficients by up to 7 μV/K. Our only test on a doped crystal whose bands overlap by over 0.1 eV in r²SCAN was Cu₃SbSe₄, which is really a semiconductor, and there it missed measured coefficients by up to 370 μV/K."}, "notes": ["Each mass is that of one parabolic band with as many holes and the same conductivity or Seebeck coefficient. Those are of the holes alone, and count the undoped crystal's own among them.", "While one sign of carrier conducts, the coefficient depends on how the relaxation time changes with energy, and not on its length. The second set of values has scattering in proportion to the density of states, which in doped crystals missed measurements by more, nearly always falling short, and sometimes had the wrong sign. Among undoped semimetals it had the measured sign in CoSi, NbP, NbAs, TaAs and ScAs, but on r²SCAN's bands not in Fe₂VAl.", "Doping only moves the Fermi level in the static crystal's bands, which is crude at 10²¹ per cm³. Phonon drag and polarons are left out, and whether the crystal can be so doped or so heated isn't calculated."], "caution": "Some of these results are doubtful; see the notes after them.", "values": {"seebeck_coefficient_microvolt_per_K": null}, "structure": {"cell": {"a": 5.701}, "sites": [["Na", "2a", 0, 0, 0], ["Pt", "6c", 0.25, 0, 0.5], ["O", "8e", 0.25, 0.25, 0.25]], "relaxed_in": "r²SCAN", "starting_structure": "a measured one from the Crystallography Open Database"}, "ground_state": {"method": "r²SCAN", "program": "dft", "energy_above_hull_meV_per_atom": 0, "magnetic_order": "none"}, "notes_on_the_results": {"notes": ["The fit to HSE06's levels misses by more than our check allows. So the figures are only a guide, and aren't counted as this crystal's values.", "The bands are r²SCAN's, corrected by a fit to HSE06's own levels at 58 k-points. Near the edges the fit misses a point that is left out of it by about 101 meV, on average.", "The bands have an overlap of 2.58 eV, against an overlap of 1.84 eV in r²SCAN with spin–orbit coupling. A narrow gap or an overlap can change much with the method, and these results with it. HSE06 was made self-consistent on a thin k-mesh, which can widen a narrow gap by about 0.05 eV.", "Within 0.3 eV of their top, the valence bands have maxima at Γ (one valley), at X (3 valleys, 0.02 eV lower) and at a point near k = (0.24, 0, 0) (6 valleys, 0.03 eV lower). Here k is in the reciprocal axes of the conventional cell. Near the valence band's top the fit misses one of HSE06's own levels by 257 meV, so a valley there may be only the fit's, and the holes' masses and coefficients may be well off. Valleys with a barrier of under 15 meV between them count as one.", "BoltzTraP2 interpolated the bands from 588 k-points that symmetry leaves distinct, and misses further points in and around the overlap by about 9 meV.", "If the real crystal has a gap, even HSE06 may leave it too narrow or closed, since the structure was relaxed without one, which can move the bonds that set it.", "The undoped crystal's own electrons and holes change the coefficient by 10 μV/K or more up to 10²¹ per cm³ at 300 K, up to 10²¹ at 600 K and up to 10²¹ at 900 K, and the second set's often at heavier doping and lower temperature too. Those values hang on the overlap, and on giving electrons and holes the same relaxation time.", "The undoped values hang on the overlap, and the coefficient above all on the assumption that electrons and holes have the same relaxation time.", "The highest power factor is sought among the dopings of 10¹⁷ to 10²¹ per cm³ that give the coefficient the carriers' own sign, and leave the Fermi level within 0.5 eV of the overlap. At 600 and 900 K it is still rising at one of those limits. At 300, 600 and 900 K its coefficient is under 100 μV/K in size, so the carriers' own conduction of heat would leave a poor thermoelectric."]}, "run_times": {"this_property": ["r²SCAN+SOC single point with band energies, 13 runs (16 atoms, 250 k-points): from 9 s (bands at 4 k-points) to 33 s (bands at 82 k-points) on 16 vCPUs (AMD EPYC), summing to 5.0 min.", "Gaussian-process model of a hybrid's correction to the bands, 5 runs: 1 to 2 s each on 4 vCPUs (AMD EPYC), summing to 9 s.", "HSE06+SOC single point with band energies, 5 runs (16 atoms, 3×3×3 k-mesh, light settings): from 60 s (bands at 9 k-points) to 85 s (bands at 12 k-points) on 16 vCPUs (AMD EPYC), summing to 6.1 min.", "BoltzTraP2, band interpolation and Boltzmann transport (16 atoms, 24 bands, 588 irreducible k-points): 16 s on 4 vCPUs (AMD EPYC).", "BoltzTraP2, band interpolation and search for valleys (16 atoms, 24 bands, 588 irreducible k-points): 9 s on 4 vCPUs (AMD EPYC).", "Together these used 3.0 vCPU-hours."]}}